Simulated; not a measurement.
{"formula": "Mg2Mn(PO4)2", "space_group": "P2_1/c", "property": "dielectric response", "method": {"name": "r²SCAN+U (U = 1.7 eV on Mn) finite displacements for the vibrations and the Born charges, by forces and Berry phases, and HSE06 perturbation theory for the electronic permittivity, at 0 K, in its magnetic order", "program": "dft", "known_error": "In our tests of this method on magnetic insulators in which HSE06 gave a value, most of them with a U, the electronic permittivity was typically 5% from the measured one (12 crystals, whose mean errors reached 10%), and the static one typically 7% (15, many measured at room temperature, whose mean errors reached 21%)."}, "notes": ["Perturbation theory here doesn't take r²SCAN with spin, so the electronic permittivity is HSE06's, on the same structure.", "The indices and the reflectance, at normal incidence, hold well below the gap and above the vibrations, and the polarisability is by Clausius and Mossotti's relation. A single permittivity is a mean over directions, and the single index and the reflectance follow from the mean electronic permittivity. The principal indices are listed lowest first, and the birefringence is their spread.", "Tensors have x along a and y in the plane of a and b, and a Born tensor is that of the atom at its site's listed position, with a row for each direction of the field. An element's sites are numbered in the structure's order.", "The listed frequencies are harmonic, at Γ and transverse, with each degenerate set given once. Stability away from Γ wasn't calculated.", "The remaining notes are on the crystal's structure and ground state.", "In our tests on oxides of divalent Mn or Ni, the gap in r²SCAN with a U was mostly too narrow, by up to 1.8 eV.", "r²SCAN+U can choose the wrong magnetic order, or give one to a crystal that really has none."], "caution": "The crystal's structure or ground state is in some doubt; see the notes after the results.", "values": {"static_permittivity": 5.8, "electronic_permittivity": 2.46, "ionic_permittivity": 3.34, "refractive_index": 1.57, "principal_refractive_indices": [1.556, 1.57, 1.577], "birefringence": 0.021, "reflectance_below_the_gap": 0.049, "electronic_polarisability_Å3_per_formula_unit": 12.9, "static_permittivity_tensor": [[5.93, 0, 0.31], [0, 5.75, 0], [0.31, 0, 5.72]], "electronic_permittivity_tensor": [[2.48, 0, -0.03], [0, 2.47, 0], [-0.03, 0, 2.43]], "born_charges_e": [{"site": "Mg", "mean": 2.03, "tensor": [[2.01, -0.01, -0.11], [-0.18, 2.11, -0.03], [-0.09, -0.01, 1.96]]}, {"site": "Mn", "mean": 2.44, "tensor": [[2.34, 0.01, 0.08], [-0.12, 2.62, -0.27], [-0.21, 0.2, 2.36]]}, {"site": "P", "mean": 3.4, "tensor": [[3.67, -0.01, -0.16], [-0.15, 3.19, -0.07], [0.12, -0.12, 3.35]]}, {"site": "O1", "mean": -1.65, "tensor": [[-1.38, -0.27, 0.1], [-0.41, -2.03, -0.56], [0.02, -0.57, -1.54]]}, {"site": "O2", "mean": -1.65, "tensor": [[-1.09, -0.09, 0.02], [-0.13, -1.83, -0.51], [-0.03, -0.5, -2.03]]}, {"site": "O3", "mean": -1.66, "tensor": [[-1.93, -0.25, 0.63], [-0.27, -1.4, 0.31], [0.64, 0.34, -1.65]]}, {"site": "O4", "mean": -1.69, "tensor": [[-2.45, 0.03, -0.51], [0.02, -1.34, -0.11], [-0.55, -0.15, -1.27]]}], "infrared_active_frequencies_cm-1": [89, 115, 140, 141, 161, 178, 182, 184, 223, 224, 234, 254, 255, 277, 298, 298, 334, 355, 355, 378, 386, 460, 463, 504, 509, 563, 571, 604, 607, 635, 651, 966, 976, 1000, 1010, 1037, 1055, 1074, 1082], "permittivity_that_each_adds": [0.01, 0.08, 0.02, 0.15, 0.19, 0.1, 0.3, 0.01, 0.04, 0.06, 0.01, 0.06, 0.43, 0.23, 0.03, 0.01, 0.09, 0.01, 0.12, 0.2, 0.39, 0.04, 0.0, 0.0, 0.01, 0.02, 0.05, 0.06, 0.12, 0.01, 0.0, 0.02, 0.03, 0.14, 0.07, 0.08, 0.0, 0.16, 0.0], "other_optical_frequencies_cm-1": [111, 126, 145, 169, 171, 174, 192, 213, 229, 251, 261, 265, 304, 338, 353, 361, 414, 415, 448, 460, 489, 504, 566, 570, 602, 607, 632, 646, 971, 982, 1001, 1067, 1069, 1074, 1095, 1130], "highest_polar_longitudinal_frequency_cm-1": 1189}, "structure": {"cell": {"a": 5.095, "b": 8.413, "c": 8.977, "beta": 121.08}, "sites": [["Mg", "4e", 0.0126, 0.1406, 0.6071], ["Mn", "2a", 0, 0, 0], ["P", "4e", 0.3298, 0.6986, 0.2973], ["O", "4e", 0.1704, 0.6372, 0.7379], ["O", "4e", 0.1783, 0.5791, 0.1449], ["O", "4e", 0.2714, 0.6524, 0.4435], ["O", "4e", 0.3277, 0.2067, 0.1371]], "relaxed_in": "r²SCAN+U (U = 1.7 eV on Mn)", "starting_structure": "a calculated one from the Materials Project"}, "ground_state": {"method": "r²SCAN+U", "program": "dft", "energy_above_hull_meV_per_atom": 4, "magnetic_order": "antiferromagnetic"}, "notes_on_the_results": {"notes": ["Of the 3.34 that the ions add to the mean permittivity, 0.43 comes from the vibration at 255 cm⁻¹ (kinetic energy 36% O, 36% Mn, 17% Mg and 10% P), 0.39 from that at 386 cm⁻¹ (55% Mg and 39% O) and 0.30 from that at 182 cm⁻¹ (60% O and 37% Mn). The lowest vibration that adds 0.1 or more is at 141 cm⁻¹ (62% O and 29% Mn), and adds 0.15. The polar vibrations' mean frequency, weighted by what each adds and taken over inverse squares, is 259 cm⁻¹. That leaves out those under 140 cm⁻¹, which together add only 0.09.", "The lowest optical vibration's kinetic energy is 49% O, 30% Mn and 13% P, and the highest one's 61% O and 39% P.", "The structure's symmetry forbids piezoelectricity.", "For comparison, the crystal was relaxed again and calculated wholly in PBEsol, with a U of 3.9 eV on Mn. Its volume there is 0.9% larger. That gives a mean electronic permittivity of 2.65 and a static one of 6.22, with the lowest vibration at 87 cm⁻¹. That relaxation, and any run in PBEsol with phonons or Berry phases, count in this record's times, but not in its values.", "The remaining notes are on the crystal's structure and ground state.", "In rougher runs, whose k-points may differ, another magnetic order has nearly the lowest one's energy, and a gap in r²SCAN+U that is about 0.3 eV narrower."]}, "run_times": {"this_property": ["r²SCAN+U finite-difference Γ-point phonons with their ground state (26 atoms, 36 k-points, spin-polarised): 51 min on 16 vCPUs (AMD EPYC).", "r²SCAN+U single point with Berry-phase polarisation, 40 runs (26 atoms, 45 k-points, spin-polarised): 49 s to 2.0 min each on 16 vCPUs, summing to 60 min.", "HSE06 single point (26 atoms, 8 k-points, spin-polarised): 28 s on 16 vCPUs (AMD EPYC).", "HSE06 DFPT permittivity and Born charges with their ground state (26 atoms, 8 k-points, spin-polarised): 11 min on 16 vCPUs (AMD EPYC).", "PBEsol+U single point, 2 runs (26 atoms, spin-polarised): 8 s (36 k-points) and 25 s (144 k-points) on 16 vCPUs (AMD EPYC).", "PBEsol+U relaxation (26 atoms, 36 k-points, spin-polarised, 5 steps): 21 s on 16 vCPUs (AMD EPYC).", "PBEsol+U single point with band energies, 2 runs (26 atoms, 144 k-points, spin-polarised): 26 s (bands at 42 k-points) and 47 s (bands at 130 k-points) on 16 vCPUs (AMD EPYC).", "PBEsol+U DFPT Γ-point phonons, permittivity and Born charges with their ground state (26 atoms, 36 k-points, spin-polarised): 26 min on 16 vCPUs (AMD EPYC).", "Together these used 40 vCPU-hours."]}}